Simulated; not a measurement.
{"film": "amorphous In–Zn oxide (In:Zn = 1:3)", "defect": "one added Cl", "method": "Plane-wave PAW DFT in our DFT code, at the one k-point (¼, ¼, ¼) and at the film's own fixed lattice. r²SCAN found the structures, with the middle of a smooth cutoff at 330 eV in the searches and then at 540 eV. HSE06, DD-PBE0 and HISS are single points at those structures, at 510 eV. DD-PBE0 has 1/ε∞ = 0.252 of exact exchange, by the film's calculated ε∞, and HISS is a double range-separated hybrid. An even number of electrons was relaxed without spin, and then tested for a lower magnetic state in r²SCAN, but not in the hybrids. \"HSE06, relaxed\" is no single point, but has each structure converged again in HSE06. At each charge DFT relaxed starting structures about the site. Where a first round of those gave a form of the wanted sort, with an even number of electrons, a learned potential proposed more. The lowest form of that sort was taken, which needn't be the lowest in the cell. Where hops were searched, it then settled, step by step, into any lower minimum that it reaches with its charge kept, either over less than 0.2 eV or, if that minimum is no hop away, by a way no higher than its lowest hop. The film wasn't annealed about it. Only the ion Cl⁻ was searched, between the film's atoms or in the place of an O that it pushes out. The first starts lay within about 3.5 Å of the chosen O, and were followed wherever they relaxed to. A formation energy has the Fermi level at the same method's conduction edge, counts Cl from ½Cl₂ at rest, and has Kumagai and Oba's correction for a charge's images. A site that has no such form, as one that traps nothing, has no value. Two sites that lead to one form count once. Each quantity is over the sites that have it in all the methods shown, if there are at least four, and a method that lacks over a fifth of its sites isn't shown. Any groups are by the metals about the defect's anion, or for a level or a filling about the O that was taken out.", "film's_making": "The film is modelled by 7 cubic, periodic and stoichiometric cells of 153 atoms, with no surface and no hydrogen of their own. A learned potential cooled each from a melt, at 30 K/ps from 1,900 to 700 K, at no pressure. Most compositions were cooled more slowly, but those like this one then tend to crystallise. 3 more of this film's cells were dropped for beginning to crystallise. r²SCAN relaxed the cells to zero pressure, though a cube keeps a shear stress of about 1 GPa, and aged them: it put a vacancy (neutral, and +2) or a proton at each O, or a hydride beside each metal atom, relaxed, undid that and relaxed again, and kept any form that was over 0.04 eV lower with no O–O or metal–metal bond. A wider search can still find lower ones. A sputtered or ALD film isn't made so, and its structure may differ.", "known_errors": {"levels": "At 30 sites of ten such defects in three compositions, r²SCAN's search was repeated with up to twice the starts and other random shakes. Of their 55 forms, 51 kept their energy within 0.05 eV. The other four differed by 0.3 to 0.5 eV (20 to 35% of r²SCAN's mean gap), two each way, so a search can miss a lower form. In cells four times as large, relaxed again in r²SCAN at the lower cutoff and with no new search, 55 formation energies moved by 0.13 eV, and 39 levels by 0.12 (root mean squares; both about 9% of that gap). Those of charged added O, of two holes and of two trapped electrons moved by up to 0.5. At the same structures, 16 r²SCAN levels differed in VASP by 0.04 eV, and 47 formation energies by 0.08 (root mean squares; 3 and 6% of that gap)."}, "lab_check": {"levels": "No energy or level of this defect in an amorphous film was compared with a measurement, so those and their trends with composition are unchecked. In crystals, the enthalpies of making ZnCl₂, GaCl₃ and InCl₃ from their metals' oxides and Cl₂, with O₂ given off, were compared with measured ones, at 298 K and with r²SCAN's harmonic modes. HSE06's were 0.06 eV off for each Cl (a root mean square; 25% of these small enthalpies), within our bar of 0.2 eV, r²SCAN's 28%, DD-PBE0's 24% and HISS's 9%. HSE06's changes between metals were off by 12% of the measured changes, within our bar of 50%. None has dispersion, which would lower these open crystals, so errors may cancel there. HSE06's gap of amorphous InGaZnO₄ is 21% under measured ones, and DD-PBE0's and HISS's are 8 to 9% over."}, "density_g/cm³": 6.03, "sites": "7 in 7 cells, each an O that was chosen at random, apart from its cell's others", "of_which_had_their_hops_searched,_and_so_could_settle_lower": 7, "mean_gap_eV": {"r²SCAN": 0.94, "HSE06": 2.06, "DD-PBE0": 2.76, "HISS": 2.94, "HSE06, relaxed": 2.1}, "the formation energy at charge −1, in eV": {"sites": 7, "mean": {"r²SCAN": -0.53, "HSE06": -0.38, "DD-PBE0": -0.72, "HISS": -1.0, "HSE06, relaxed": -0.4}, "standard_deviation": {"r²SCAN": 0.31, "HSE06": 0.3, "DD-PBE0": 0.3, "HISS": 0.29, "HSE06, relaxed": 0.3}, "least": {"r²SCAN": -1.11, "HSE06": -0.99, "DD-PBE0": -1.32, "HISS": -1.58, "HSE06, relaxed": -1.0}, "most": {"r²SCAN": -0.27, "HSE06": -0.12, "DD-PBE0": -0.46, "HISS": -0.75, "HSE06, relaxed": -0.13}}}